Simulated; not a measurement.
{"formula": "TiV15O24", "space_group": "P1", "property": "band gap", "method": {"name": "HSE06, without phonons or spin–orbit coupling", "program": "dft", "known_error": "In our tests on seven magnetic oxides of Ti or V, HSE06's gap was 0.9 to 2.2 eV wider than the measured one."}, "notes": ["Those differ slightly, which adds to the error of any difference between the runs, and can by itself fail a check.", "Whether the gap is direct is left open, since the calculated cell is nearly 4 copies of a smaller one, whose bands it folds together.", "HSE06 can hold up moments and open a false gap in a compound that is really a metal, as many with one d electron or a mixed valence are.", "The remaining notes are on the crystal's structure and ground state.", "r²SCAN+U can choose the wrong magnetic order, or give one to a crystal that really has none."], "caution": "The crystal's structure or ground state is in some doubt; see the notes after the results.", "structure": {"cell": {"a": 5.462, "b": 8.994, "c": 8.998, "alpha": 68, "beta": 84.25, "gamma": 84.41}, "sites": [["Ti", "1a", 0.0021, 0.0034, 0.0002], ["V", "1a", 0.0042, 0.5036, 0.504], ["V", "1a", 0.0092, 0.2542, 0.2535], ["V", "1a", 0.0162, 0.7558, 0.7542], ["V", "1a", 0.407, 0.1078, 0.1012], ["V", "1a", 0.4026, 0.8511, 0.8496], ["V", "1a", 0.404, 0.3541, 0.353], ["V", "1a", 0.4023, 0.5995, 0.6045], ["V", "1a", 0.5065, 0.2521, 0.7523], ["V", "1a", 0.507, 0.5069, 0.0026], ["V", "1a", 0.5068, 0.7543, 0.255], ["V", "1a", 0.512, 0.0033, 0.5035], ["V", "1a", 0.901, 0.6018, 0.1043], ["V", "1a", 0.9066, 0.0989, 0.6008], ["V", "1a", 0.9059, 0.3557, 0.853], ["V", "1a", 0.9066, 0.8521, 0.3556], ["O", "1a", 0.047, 0.8076, 0.9624], ["O", "1a", 0.0537, 0.2032, 0.0574], ["O", "1a", 0.0531, 0.3, 0.4545], ["O", "1a", 0.0583, 0.7037, 0.5556], ["O", "1a", 0.1964, 0.393, 0.7085], ["O", "1a", 0.207, 0.4614, 0.1461], ["O", "1a", 0.2092, 0.9605, 0.6453], ["O", "1a", 0.2081, 0.9, 0.2064], ["O", "1a", 0.3534, 0.0549, 0.9033], ["O", "1a", 0.3563, 0.5489, 0.4038], ["O", "1a", 0.3658, 0.6453, 0.8035], ["O", "1a", 0.3615, 0.1525, 0.3033], ["O", "1a", 0.5513, 0.3024, 0.954], ["O", "1a", 0.5573, 0.2082, 0.5556], ["O", "1a", 0.5588, 0.8022, 0.4526], ["O", "1a", 0.5551, 0.7071, 0.0583], ["O", "1a", 0.7065, 0.3978, 0.2076], ["O", "1a", 0.7025, 0.455, 0.6485], ["O", "1a", 0.7085, 0.9009, 0.7054], ["O", "1a", 0.7138, 0.9615, 0.1436], ["O", "1a", 0.859, 0.6497, 0.3062], ["O", "1a", 0.8597, 0.0501, 0.3983], ["O", "1a", 0.8559, 0.5502, 0.9027], ["O", "1a", 0.8635, 0.145, 0.812]], "relaxed_in": "r²SCAN+U (U = 1.4 eV on Ti and 1 eV on V)", "starting_structure": "a calculated one from the Materials Project"}, "values": {"band_gap_eV": 0.82, "gap_type": null, "least_direct_gap_eV": null, "sizes_of_the_largest_moments_within_atomic_spheres_μB": {"V": 1.75}}, "ground_state": {"method": "r²SCAN+U", "program": "dft", "energy_above_hull_meV_per_atom": 6, "band_gap_eV": 0.3, "magnetic_order": "ferrimagnetic", "kind_of_order_is_decided_in_this_method": false}, "notes_on_the_results": {"notes": ["The remaining notes are on the crystal's structure and ground state.", "The magnetic order is undecided, since the runs disagree on how the lowest states rank.", "Against the structure on which the magnetic orders were first compared, the lowest one's relaxation shifts atoms by up to 0.07 Å."]}, "run_times": {"this_property": ["HSE06 single point with band energies, 2 runs (40 atoms, 16 k-points, spin-polarised): 5.6 min (bands at 1 k-point) and 7.5 min (bands at 7 k-points) on 16 vCPUs (AMD EPYC).", "PBEsol+U single point, 2 runs (40 atoms, 8 k-points, spin-polarised): 36 to 46 s each on 4 vCPUs (AMD EPYC).", "PBEsol+U search for the lowest filling of the orbitals (40 atoms, 8 k-points, spin-polarised, light settings): 1.8 min on 16 vCPUs (AMD EPYC).", "HSE06 single point with band energies (40 atoms, 16 k-points, bands at 1 k-point, spin-polarised): 45 min on 16 vCPUs (AMD EPYC).", "Together these used 16 vCPU-hours."]}}